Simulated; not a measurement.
{"formula": "TmCrO3", "space_group": "Pnma", "property": "altermagnetism and spin splitting", "method": {"name": "r²SCAN+U (U = 1 eV on Cr)", "program": "our DFT code", "known_error": "Its classing of a given order agreed with a second analysis for all 137 antiferromagnets in our tests, and r²SCAN overstated the largest splitting by 40% in the one metal that we set against photoemission (Yang et al., arXiv:2405.12575)."}, "notes": ["A mean splitting is over a k-mesh with points where symmetry allows no splitting, which in our tests made it typically 5% too low, and can hide most of a small one.", "The class leaves out the moments of the 4f electrons that are held in the core, and so holds only while those have no order of their own.", "The remaining notes are on the crystal's structure and ground state.", "Tm is calculated as trivalent, with its 4f electrons held in the core, so their moment and levels are left out. Its PAW file is pslibrary's, regenerated with an added f projector that was set by agreement with VASP.", "Tm's empty 4f level may really lie below the conduction band, and narrow the gap.", "In our tests on oxides, the gap in r²SCAN with a U missed measured ones by 0.5 eV on average, and was about as often too wide as too narrow.", "r²SCAN+U can choose the wrong magnetic order, or give one to a crystal that really has none."], "caution": "The crystal's structure or ground state is in some doubt; see the notes after the results.", "structure": {"cell": {"a": 5.503, "b": 7.476, "c": 5.169}, "sites": [["Tm", "4c", 0.072, 0.25, 0.4791], ["Cr", "4a", 0, 0, 0], ["O", "4c", 0.4578, 0.25, 0.6168], ["O", "8d", 0.1955, 0.5589, 0.6896]], "relaxed_in": "r²SCAN+U (U = 1 eV on Cr)", "starting_structure": "a calculated one from the Materials Project"}, "values": {"is_altermagnet_without_4f_moments": true, "largest_spin_moment_within_a_sphere_without_4f_moments_μB": 2.37, "wave_type": "d", "mean_splitting_in_the_top_1_eV_of_filled_states_eV": 0.022, "mean_splitting_in_the_bottom_1_eV_of_empty_states_eV": 0.015, "largest_splitting_in_those_filled_states_eV": 0.125, "is_clearly_below_other_sorts_of_order": true, "best_other_order_less_best_altermagnet_meV_per_magnetic_atom": 1.6}, "ground_state": {"method": "r²SCAN+U", "program": "our DFT code", "energy_above_hull_meV_per_atom": 0, "magnetic_order_without_4f_moments": "antiferromagnetic"}, "notes_on_the_results": {"notes": ["In the calculated order, spins are opposed in all of the Cr–Cr pairs at 3.74 Å and in all at 3.78 Å. The real crystal's pattern can be another.", "It is an altermagnet, of d-wave type. No translation or inversion takes one spin's atoms to the other's, but a twofold screw rotation does. So the two spins' bands are split, with a sign that changes across two surfaces through Γ. Of the orders that were searched, the best that isn't an altermagnet lies 1.6 meV per Cr higher. That compares the best order of each sort on the structure and k-points of the search's rougher runs, and so leaves out what each gains by relaxing. An order that alternates from cell to cell is no altermagnet. For each of the 7 distinct ways to double the cell, the one that is most like this order was also run, with no atom moved from this order's own relaxed structure. The lowest of those, which alternates across the (010) planes, lies 2 meV per Cr higher. The energy that is given for the best other order counts the lowest of the doubled cells too.", "The splittings leave out spin–orbit coupling, and are between each band and the same band of the other spin at its k-point. The largest splitting found in the top 1 eV of the filled states is 0.13 eV, between −0.54 and −0.41 eV from the valence top, at a point near k = (0.2, 0.25, 0.33). Bands are paired in order of energy, which understates a splitting where they cross. Here k is in the reciprocal axes of the conventional cell.", "The remaining notes are on the crystal's structure and ground state.", "Learned potentials relaxed some other structures of this formula and put them higher, and DFT didn't calculate them, so one may still be lower."]}, "run_times": {"this_property": ["Our DFT code, r²SCAN+U single point, 8 runs (spin-polarised): from 15 s (20 atoms, 128 k-points) to 77 s (40 atoms, 64 k-points) on 16 vCPUs (AMD EPYC), summing to 6.5 min."]}}